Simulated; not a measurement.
{"formula": "CaMg(CO3)2", "space_group": "R-3", "property": "point defect", "of": {"defect": "interstitial O"}, "method": {"name": "HSE06 supercell at one k-point, with the atoms held where r²SCAN left them after a search in PBEsol, and corrected for its size", "program": "VASP 6.6.1, with our DFT code for the band gap and the permittivities, and pydefect 0.10.1 for the correction", "known_error": "This sort of defect wasn't checked systematically, but donors' levels deeper than 0.1 eV were 0.3 eV from measured ones on average, and anion vacancies' 0.5 eV."}, "notes": ["Charges from +2 to −2 were calculated, in a supercell of 80 atoms whose images lie 9.6 Å apart. There, at one mean-value k-point, away from Γ, VASP relaxed 16 defect structures with PBEsol, and then, with r²SCAN, the best at each charge that the defect held. A relaxation stops, often at its first step in the second functional, once it is predicted to gain under 4 meV more in the first or 8 meV in the second, and that gain is counted. One that runs out of steps may have up to 50 meV left. The size correction (after Kumagai and Oba) uses a static permittivity of 6.4 to 8.0 by axis.", "Only its likeliest places were calculated, so a lower one may have been missed.", "The remaining notes are on the crystal's structure and ground state.", "The gap in r²SCAN is typically 20 to 30% too narrow, by our tests."], "caution": "Some of these results are doubtful; see the notes after them.", "structure": {"cell": {"a": 4.81, "c": 15.937}, "sites": [["Ca", "3a", 0, 0, 0], ["Mg", "3b", 0, 0, 0.5], ["C", "6c", 0, 0, 0.2427], ["O", "18f", 0.0342, 0.2826, 0.2437]], "relaxed_in": "r²SCAN", "starting_structure": "a measured one from the Crystallography Open Database"}, "values": {"stable_charges": null, "transition_levels": null}, "ground_state": {"method": "r²SCAN", "program": "our DFT code", "energy_above_hull_meV_per_atom": 0, "magnetic_order": "none"}, "notes_on_the_results": {"notes": ["VASP then ran HSE06 on five of the defect's structures and on the perfect cell, with the atoms held. Those are the states that were stable in r²SCAN or might become so, and the hybrid hasn't tested any other charge. The valence-band top is the perfect cell's highest level, moved by r²SCAN's step from its k-point to the true top, and the gap of 7.2 eV is HSE06's by our DFT code.", "Its levels in HSE06 aren't settled, since not every run finished soundly.", "Counting from the valence-band top, the study from r²SCAN's energies, in the same gap, has (+2/+1) at 0.09 eV; (+1/0) at 0.94 eV; (0/−2) at 2.97 eV.", "These further numbers aren't settled. By HSE06's own states, at +1, 0, −1 and −2, (+1/0) lies 0.69 eV above the valence-band top, and (0/−2) lies 3.09 eV above the valence-band top."]}, "run_times": {"this_property": ["Our DFT code, r²SCAN single point (10 atoms, 98 k-points): 5 s on 4 vCPUs (AMD EPYC).", "Our DFT code, HSE06 single point with band energies (10 atoms, 4×4×4 k-mesh, bands at 3 k-points): 19 s on 16 vCPUs (AMD EPYC).", "Our DFT code, r²SCAN single point with band energies (10 atoms, 196 k-points, bands at 4 k-points): 6 s on 4 vCPUs (AMD EPYC).", "Our DFT code, r²SCAN DFPT Γ-point phonons, permittivity and Born charges with their ground state (10 atoms, 98 k-points, further k-points of its own for the field's response): 12 s on 16 vCPUs (AMD EPYC).", "pydefect, finite-size charge corrections, 18 runs: 1 to 3 s each on 4 vCPUs, summing to 42 s.", "Its runs, timed or not, include those on the perfect crystal, and the semilocal search for the defect's structures."]}}